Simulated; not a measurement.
{"formula": "Ag12TeO7", "space_group": "R-3", "property": "optical response and colour of a metal", "method": {"name": "r²SCAN", "program": "dft", "known_error": "In our tests on 21 metals, its reflectance near 633 nm missed the measured one by 4 percentage points in the median, but by 19 to 28 in copper, TiN and AuAl₂, and in an earlier test by 38 in VN."}, "notes": ["The spectrum is that of independent particles, without local fields or spin–orbit coupling. The free electrons' damping isn't calculated, but taken as 0.1 eV. The transitions between bands are smeared by 0.1 eV, and their lifetimes, which would smooth peaks and dips, are left out.", "A reflectance is a flat surface's at normal incidence, and the colour is that of its mirror reflection in daylight. They and ε are means over polarisations. The film is free-standing and has that mean ε, and the sunlight is AM1.5G. The sphere is far smaller than the wavelength, and a value for a range is a mean over photon energy.", "r²SCAN puts the filled d bands of Ag too high, so any transitions from them begin too low, in a true metal by some tenths of an eV.", "The lowest plasmon is taken as the first energy at which ε₁ rises through zero with an ε₂ under 2, or under 5 if that zero is sharp."], "structure": {"cell": {"a": 11.413, "c": 7.824}, "sites": [["Ag", "18f", 0.0142, 0.4059, 0.6908], ["Ag", "18f", 0.072, 0.8735, 0.3549], ["Te", "3a", 0, 0, 0], ["O", "3b", 0, 0, 0.5], ["O", "18f", 0.0711, 0.9087, 0.8593]], "relaxed_in": "r²SCAN", "starting_structure": "a calculated one from the Alexandria database"}, "values": {"unscreened_plasma_energy_of_free_electrons_eV": 2.05, "polarisation_of_plasmon_and_onset": "none, as they are those of the mean ε", "lowest_plasmon_eV": null, "interband_onset_eV": null, "reflectance_percent": {"450 nm": 30, "550 nm": 30, "633 nm": 26, "650 nm": 26}, "permittivity_at_633_nm": {"ε1": 4.9, "ε2": 5.8}, "interband_ε2": {"0.5 eV": 22, "0.75 eV": 9.7, "1 eV": 11, "1.25 eV": 8.5, "1.5 eV": 6.4, "2 eV": 5.8, "3 eV": 5.6, "5 eV": 3.9}, "colour_CIELAB": {"L*": 61, "a*": -2, "b*": 0, "C*": 2}, "sunlight_absorbed_by_an_opaque_piece_percent": 68, "daylight_through_a_10_nm_film_percent": 52, "width_of_hyperbolic_range_eV": 0.0, "absorption_of_a_small_sphere_in_water_um2_per_um3": {"400 to 700 nm": 18, "700 to 1350 nm": 11}, "mean_interband_ε2_from_800_to_2500_nm": 10}, "ground_state": {"method": "r²SCAN", "program": "dft", "energy_above_hull_meV_per_atom": 61, "magnetic_order": "none"}, "notes_on_the_results": {"notes": ["The free electrons' plasma energy is 2.05 eV (2.0 across c and 2.1 along c). The mean ε₁ first rises through zero at 0.72 eV, but with an ε₂ of 10 that is too damped to count as a plasmon. The mean ε has no plasmon up to 24 eV.", "The mean ε₂ of the transitions between bands is already over 1 at 0.3 eV, the lowest energy that is looked at, so no onset is given.", "At 633 nm, depending on the polarisation, it reflects 28% across c and 24% along c, a contrast of 4 points.", "The absorption of a small sphere of it in water has no strong, clear peak between 0.5 and 5 eV, but rises to 43 μm² per μm³ by 5 eV. The sphere's plasmon needs ε₁ near −3.5 and a small ε₂.", "From 0.96 eV to 1.07 eV, ε₁ is negative for one polarisation and positive for another, and that is the widest of several such stretches. But to count as hyperbolic it has to be larger in size than ε₂ in both, and no such range is 0.05 eV wide. Within that stretch it comes nearest at 1.00 eV, where ε is 4.0 + 11i across c and −0.28 + 13i along c."]}, "run_times": {"this_property": ["r²SCAN single point with independent-particle optics (20 atoms, 6×6×6 k-mesh, 234 bands, k·p interpolation between the k-points): 96 s on 16 vCPUs (Intel Xeon)."]}}